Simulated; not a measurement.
{"formula": "Ag3Au4Sn2", "space_group": "P-1", "property": "optical response and colour of a metal", "method": {"name": "r²SCAN", "program": "dft", "known_error": "In our tests on 21 metals, its reflectance near 633 nm missed the measured one by 4 percentage points in the median, but by 19 to 28 in copper, TiN and AuAl₂, and in an earlier test by 38 in VN."}, "notes": ["The spectrum is that of independent particles, without local fields or spin–orbit coupling. The free electrons' damping isn't calculated, but taken as 0.1 eV. The transitions between bands are smeared by 0.1 eV, and their lifetimes, which would smooth peaks and dips, are left out.", "A reflectance is a flat surface's at normal incidence, and the colour is that of its mirror reflection in daylight. They and ε are means over polarisations. The film is free-standing and has that mean ε, and the sunlight is AM1.5G. The sphere is far smaller than the wavelength, and a value for a range is a mean over photon energy.", "r²SCAN puts the filled d bands of Ag and Au too high, so any transitions from them begin too low, in a true metal by some tenths of an eV.", "The lowest plasmon is taken as the first energy at which ε₁ rises through zero with an ε₂ under 2, or under 5 if that zero is sharp.", "The remaining notes are on the crystal's structure and ground state.", "The crystal's structure is within 0.1 Å of space group C2/m."], "values": {"unscreened_plasma_energy_of_free_electrons_eV": 6.11, "least_unscreened_plasma_energy_over_polarisations_eV": 5.74, "polarisation_of_plasmon_and_onset": "none, as they are those of the mean ε", "lowest_plasmon_eV": null, "interband_onset_eV": null, "reflectance_percent": {"450 nm": 65, "550 nm": 70, "633 nm": 73, "650 nm": 73}, "permittivity_at_633_nm": {"ε1": -17, "ε2": 18}, "interband_ε2": {"0.5 eV": 72, "0.75 eV": 75, "1 eV": 64, "1.25 eV": 44, "1.5 eV": 29, "2 eV": 17, "3 eV": 9.7, "5 eV": 4.5}, "plasmonic_quality_−ε1/ε2_at_633_nm": 0.93, "colour_CIELAB": {"L*": 87, "a*": 0, "b*": 4, "C*": 4}, "sunlight_absorbed_by_an_opaque_piece_percent": 26, "daylight_through_a_10_nm_film_percent": 24, "width_of_hyperbolic_range_eV": 0.0, "absorption_of_a_small_sphere_in_water_um2_per_um3": {"400 to 700 nm": 15, "700 to 1350 nm": 2.7}, "mean_interband_ε2_from_800_to_2500_nm": 57}, "structure": {"cell": {"a": 4.383, "b": 4.979, "c": 8.835, "alpha": 79.26, "beta": 89.74, "gamma": 63.97}, "sites": [["Ag", "1a", 0, 0, 0], ["Ag", "2i", 0.3368, 0.3266, 0.4466], ["Au", "2i", 0.0076, 0.9866, 0.3398], ["Au", "2i", 0.3377, 0.3257, 0.1119], ["Sn", "2i", 0.3299, 0.3396, 0.78]], "relaxed_in": "r²SCAN", "starting_structure": "a calculated one from the Alexandria database"}, "ground_state": {"method": "r²SCAN", "program": "dft", "energy_above_hull_meV_per_atom": 63, "magnetic_order": "none"}, "notes_on_the_results": {"notes": ["The free electrons' plasma energy is 6.11 eV (6.3 at 34° from b, 6.2 at 8° from a and 5.7 nearly perpendicular to the ab plane). The mean ε₁ first rises through zero at 9.55 eV, but with an ε₂ of 2.2 that is too damped to count as a plasmon. With such a loss a zero counts only if its width is under a fifth of its energy, and this one's width is more than that energy. The mean ε has no plasmon up to 22 eV.", "The mean ε₂ of the transitions between bands is already over 1 at 0.3 eV, the lowest energy that is looked at, so no onset is given.", "At 633 nm, by axis, ε is −24 + 18i at 30° from b, −14 + 19i at 28° from c and −13 + 17i at 11° from a. Depending on the polarisation, the reflectance runs from 69 to 79%, a contrast of 11 points by the unrounded values.", "The absorption of a small sphere of it in water has no strong, clear peak between 0.5 and 5 eV, but rises to 101 μm² per μm³ by 5 eV. The sphere's plasmon needs ε₁ near −3.5 and a small ε₂."]}, "run_times": {"this_property": ["r²SCAN single point with independent-particle optics (9 atoms, 432 k-points, 216-point k-mesh for the optics, 132 bands, k·p interpolation between the k-points): 86 s on 16 vCPUs (AMD EPYC)."]}}